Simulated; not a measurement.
{"subject": "Diffusion of Pb along the (11-21)[1-100] symmetric tilt boundary of Ru (hcp)", "series": ["Solutes and the host's own atoms diffusing along the (11-21)[1-100] symmetric tilt boundary of Ru (hcp), in which the moving element changes", "Diffusion of Pb along grain boundaries of Ru (hcp), in which the boundary changes", "Diffusion of Pb along the (11-21)[1-100] symmetric tilt boundary of metals, in which the host changes"], "method": "Plane-wave PAW r²SCAN, at a cutoff of 450 eV, with no spin–orbit coupling, zero-point energy, tunnelling or entropy. The periodic cell has 160 sites and one defect, 9.4 Å from its images. Its size is fixed, as are the atoms at its second boundary, 12.9 Å away. The perfect crystal's cell has 96 sites, and meshes that are about as dense. A learned potential proposed the defect's forms and the hops between them, some of several atoms at once, within about 4.5 Å of the boundary. An optimiser of ours then relaxed on r²SCAN's forces the forms that might be lowest, and the forms and saddles of the lowest routes, aiming at 0.03 eV/Å, on 5 k-points and with a Gaussian smearing of 0.25 eV. Those runs had no spin. It passed by those of the host's hops that the potential, corrected by the case's DFT results, put about 0.3 eV or more under their route's top. Hops in which atoms pass from site to site in a ring round the cell were left out. Each relaxed hop was traced from end to end, in steps that move no atom by more than about 1 Å, so a short one may have no points but its ends and its top. No frequencies were calculated. Each energy is a single point on 29 k-points, with a search for lower electronic states, extrapolated from a smearing of 0.15 eV. There the program solves a few k-points and interpolates to the rest, and the search's trials take a coarser mesh. The other methods are such single points on r²SCAN's deciding structures, on 29 k-points, scaled to their own volume of Ru: PBEsol (360 eV, lengths × 0.9954) and RPBE (360 eV, lengths × 1.0116). Lengths, charges and moments are r²SCAN's. A route is a chain of hops that carries Pb on without end, at least partly along the named direction, and its migration barrier is its highest point over that defect's lowest form. A guest and its vacancy or extra atom travel together, within about half the cell's width, so routes on which they part are left out. Each activation energy counts from the lowest state in its own cell, so where the boundary binds the mover it can have a higher one than the crystal and still carry more. An activation energy adds the cost of forming that defect from the lowest state of Pb in the same cell, with the host's atoms taken from or given to the perfect crystal.", "known_errors": "In random cases without a gap, a second search, twice as hard and on another potential, changed the easiest direction's value by 0.03 eV on average (2% of the mean value), and by over 0.1 eV in 4 of 32, and the other direction's by 0.02 eV on average (1% of the mean value), and by over 0.1 eV in 3 of 32. In tests, mostly of metals' grain boundaries, a new search in a cell of about twice the area changed the easiest direction's value by 0.15 eV on average (8% of the mean value), and by over 0.1 eV in 7 of 12, and the other direction's by 0.13 eV on average (6% of the mean value), and by over 0.1 eV in 3 of 11. One ordered boundary or interface at 0 K isn't a real one, which is more disordered and has many routes.", "lab_check": "This sort missed its lab check, of activation energies in metals. Differences between guests in one metal were off by 0.41 eV, or 148% of their measured size. Differences between metals' self-diffusion were off by 0.50 eV, or 54% of their measured size. Most guests' measurements are of the triple product, which includes segregation, and were compared with the route's top over the guest in the perfect crystal. The median of three of our higher-energy boundaries stood for a polycrystal. Each was taken in its easiest direction, though a real polycrystal needs the harder ones too.", "clean_boundary": {"method": "r²SCAN", "crystal": "hcp", "disorientation_deg": 35.21, "energy_J_m2": 0.995, "excess_volume_A": 0.05, "work_of_separation_J_m2": 6.13, "roomiest_hole_radius_A": 1.89, "roomiest_hole_radius_in_the_bulk_A": 1.89, "repeat_in_coincidence_cells": 1, "found_by": "A search of 2,897 trials on interatomic potentials, ranked by the learned PET-MAD, varied the grains' slide, the boundary's number of atoms and its repeat, at the crystal's composition. r²SCAN relaxed the lowest candidates, and this is the lowest of those that ended soundly, or the simplest that ties with it."}, "in_the_perfect_crystal": [{"defect": "Pb on a site", "searched": {"PET-MAD": {"starts": 5, "forms": 1}, "r²SCAN": {"forms": 1}}, "forms": [{"form": "A", "Pb": {"neighbours_A": {"Ru": [2.74, 2.74, 2.74, 2.74, 2.74, 2.74, 2.78, 2.78, 2.78, 2.78, 2.78, 2.78]}, "next_atom_beyond_those_A": 3.78, "Voronoi_volume_A3": 14.9, "from_the_nearest_Ru_site_A": 0.0, "Bader_charge_e": 0.35}, "over_the_lowest_form_eV": {"r²SCAN": 0.0}}], "lowest_form_over_the_lowest_state_of_Pb_here_eV": {"r²SCAN": 0.0, "PBEsol": 0.0, "RPBE": 0.0}}, {"defect": "Pb in place of Ru, with one Ru vacancy", "searched": {"PET-MAD": {"starts": 40, "forms": 11, "paths": 35}, "r²SCAN": {"forms": 3, "paths": 3, "further_tops_looked_at": 2}}, "forms": [{"form": "A", "Pb": {"neighbours_A": {"Ru": [2.67, 2.67, 2.7, 2.7, 2.78, 2.78, 2.8, 2.87, 2.87, 2.87, 2.87]}, "next_atom_beyond_those_A": 3.64, "Voronoi_volume_A3": 16.6, "from_the_nearest_Ru_site_A": 0.22, "Bader_charge_e": 0.34}, "emptiest_Ru_site_before_it_was_emptied": {"neighbours_A": {"Ru": [2.64, 2.64, 2.64, 2.64, 2.64, 2.64, 2.7, 2.7, 2.7, 2.7, 2.7, 2.7]}, "next_atom_beyond_those_A": 3.78, "Voronoi_volume_A3": 13.5}, "nearest_atom_to_that_site_now_A": 2.42, "Pb_to_that_A": 2.42, "over_the_lowest_form_eV": {"r²SCAN": 0.0}}, {"form": "B", "Pb": {"neighbours_A": {"Ru": [2.69, 2.69, 2.71, 2.73, 2.73, 2.73, 2.81, 2.81, 2.85, 2.85, 2.97]}, "next_atom_beyond_those_A": 3.64, "Voronoi_volume_A3": 16.5, "from_the_nearest_Ru_site_A": 0.19, "Bader_charge_e": 0.32}, "emptiest_Ru_site_before_it_was_emptied": {"neighbours_A": {"Ru": [2.64, 2.64, 2.64, 2.64, 2.64, 2.64, 2.7, 2.7, 2.7, 2.7, 2.7, 2.7]}, "next_atom_beyond_those_A": 3.78, "Voronoi_volume_A3": 13.5}, "nearest_atom_to_that_site_now_A": 2.52, "Pb_to_that_A": 2.52, "over_the_lowest_form_eV": {"r²SCAN": 0.1}}, {"form": "C", "Pb": {"neighbours_A": {"Ru": [2.73, 2.74, 2.74, 2.74, 2.74, 2.75, 2.78, 2.78, 2.78, 2.79, 2.79, 2.82]}, "next_atom_beyond_those_A": 3.76, "Voronoi_volume_A3": 14.9, "from_the_nearest_Ru_site_A": 0.01, "Bader_charge_e": 0.35}, "emptiest_Ru_site_before_it_was_emptied": {"neighbours_A": {"Ru": [2.64, 2.64, 2.64, 2.64, 2.64, 2.64, 2.7, 2.7, 2.7, 2.7, 2.7, 2.7]}, "next_atom_beyond_those_A": 3.78, "Voronoi_volume_A3": 13.5}, "nearest_atom_to_that_site_now_A": 2.52, "Pb_to_that_A": 4.64, "over_the_lowest_form_eV": {"r²SCAN": 0.74}}], "lowest_form_over_the_lowest_state_of_Pb_here_eV": {"r²SCAN": 2.02, "PBEsol": 2.22, "RPBE": 1.89}, "main_hops": [{"hop": 1, "between_forms": ["A", "A"], "atoms_that_move_A": [["Pb", 2.21]], "Pb_at_the_top": {"neighbours_A": {"Ru": [2.54, 2.54, 2.54, 2.54]}, "next_atom_beyond_those_A": 3.03, "Voronoi_volume_A3": 18.4, "Bader_charge_e": 0.46}, "top_over_its_two_ends_eV": {"r²SCAN": [0.72, 0.72]}, "top_over_the_lowest_form_eV": {"r²SCAN": 0.72}}, {"hop": 2, "between_forms": ["B", "C"], "atoms_that_move_A": [["Ru", 2.5]], "Ru_at_the_top": {"neighbours_A": {"Ru": [2.44, 2.44, 2.45, 2.49]}, "next_atom_beyond_those_A": 2.93, "Voronoi_volume_A3": 17.3, "Bader_charge_e": 0.06}, "top_over_its_two_ends_eV": {"r²SCAN": [2.46, 1.81]}, "top_over_the_lowest_form_eV": {"r²SCAN": 2.56}}], "lowest_route_in_any_direction": {"hops_in_a_repeat": 10, "repeat_A": 4.26, "highest_hop": 2, "migration_barrier_eV": {"r²SCAN": 2.56, "PBEsol": 2.64, "RPBE": 2.36}}}, {"defect": "Pb as an interstitial, or on a site beside an interstitial Ru atom", "not_calculated": "The learned potential put this defect's forms, and any routes that it found, over 1 eV above another's."}], "at_the_boundary": [{"defect": "Pb on a site", "searched": {"PET-MAD": {"starts": 23, "forms": 7}, "r²SCAN": {"forms": 3}}, "forms": [{"form": "A", "Pb": {"height_A": 1.29, "neighbours_A": {"Ru": [2.65, 2.67, 2.67, 2.73, 2.75, 2.76, 2.78, 2.81, 2.83, 2.85, 2.98, 3.18, 3.3]}, "next_atom_beyond_those_A": 3.77, "Voronoi_volume_A3": 15.3, "from_the_nearest_Ru_site_A": 0.06, "Bader_charge_e": 0.33}, "over_the_lowest_form_eV": {"r²SCAN": 0.0}}], "lowest_form_over_the_lowest_state_of_Pb_here_eV": {"r²SCAN": 0.0, "PBEsol": 0.0, "RPBE": 0.0}}, {"defect": "Pb in place of Ru, with one Ru vacancy", "searched": {"PET-MAD": {"starts": 267, "forms": 243, "paths": 874}, "r²SCAN": {"forms": 27, "paths": 24, "further_tops_looked_at": 22}}, "forms": [{"form": "A", "Pb": {"height_A": 1.18, "neighbours_A": {"Ru": [2.63, 2.65, 2.66, 2.77, 2.8, 2.81, 2.82, 2.98, 2.98, 3.05, 3.1]}, "next_atom_beyond_those_A": 3.49, "Voronoi_volume_A3": 17.5, "from_the_nearest_Ru_site_A": 0.45, "Bader_charge_e": 0.36}, "emptiest_Ru_site_before_it_was_emptied": {"height_A": 0.72, "neighbours_A": {"Ru": [2.52, 2.57, 2.61, 2.64, 2.65, 2.65, 2.66, 2.67, 2.7, 2.72, 2.99, 3.11]}, "next_atom_beyond_those_A": 3.41, "Voronoi_volume_A3": 13.7}, "nearest_atom_to_that_site_now_A": 2.13, "Pb_to_that_A": 2.13, "over_the_lowest_form_eV": {"r²SCAN": 0.0}}, {"form": "B", "Pb": {"height_A": 1.6, "neighbours_A": {"Ru": [2.64, 2.66, 2.72, 2.73, 2.76, 2.81, 2.87, 2.87, 2.94, 3.01, 3.09, 3.35]}, "next_atom_beyond_those_A": 3.76, "Voronoi_volume_A3": 17.2, "from_the_nearest_Ru_site_A": 0.36, "Bader_charge_e": 0.35}, "emptiest_Ru_site_before_it_was_emptied": {"height_A": 0.72, "neighbours_A": {"Ru": [2.52, 2.57, 2.61, 2.64, 2.65, 2.65, 2.66, 2.67, 2.7, 2.72, 2.99, 3.11]}, "next_atom_beyond_those_A": 3.41, "Voronoi_volume_A3": 13.7}, "nearest_atom_to_that_site_now_A": 2.36, "Pb_to_that_A": 2.36, "over_the_lowest_form_eV": {"r²SCAN": 0.54}}, {"form": "C", "Pb": {"height_A": 1.9, "neighbours_A": {"Ru": [2.69, 2.69, 2.7, 2.7, 2.75, 2.78, 2.8, 2.81, 2.82, 2.88, 2.93]}, "next_atom_beyond_those_A": 3.56, "Voronoi_volume_A3": 16.1, "from_the_nearest_Ru_site_A": 0.11, "Bader_charge_e": 0.29}, "emptiest_Ru_site_before_it_was_emptied": {"height_A": 0.72, "neighbours_A": {"Ru": [2.52, 2.57, 2.61, 2.64, 2.65, 2.65, 2.66, 2.67, 2.7, 2.72, 2.99, 3.11]}, "next_atom_beyond_those_A": 3.41, "Voronoi_volume_A3": 13.7}, "nearest_atom_to_that_site_now_A": 2.43, "Pb_to_that_A": 2.59, "over_the_lowest_form_eV": {"r²SCAN": 0.67}}, {"form": "D", "Pb": {"height_A": 0.06, "neighbours_A": {"Ru": [2.63, 2.66, 2.67, 2.68, 2.72, 2.74, 2.74, 2.82, 2.84, 2.89, 3.07]}, "next_atom_beyond_those_A": 3.61, "Voronoi_volume_A3": 15.8, "from_the_nearest_Ru_site_A": 0.1, "Bader_charge_e": 0.28}, "emptiest_Ru_site_before_it_was_emptied": {"height_A": 1.34, "neighbours_A": {"Ru": [2.57, 2.58, 2.58, 2.63, 2.67, 2.67, 2.68, 2.69, 2.69, 2.7, 2.85, 3.11]}, "next_atom_beyond_those_A": 3.41, "Voronoi_volume_A3": 13.7}, "nearest_atom_to_that_site_now_A": 2.46, "Pb_to_that_A": 2.76, "over_the_lowest_form_eV": {"r²SCAN": 0.71}}, {"form": "E", "Pb": {"height_A": 1.26, "neighbours_A": {"Ru": [2.65, 2.66, 2.66, 2.68, 2.71, 2.78, 2.8, 2.82, 2.86, 2.93, 3.15, 3.25]}, "next_atom_beyond_those_A": 3.76, "Voronoi_volume_A3": 16.0, "from_the_nearest_Ru_site_A": 0.13, "Bader_charge_e": 0.3}, "emptiest_Ru_site_before_it_was_emptied": {"height_A": 0.0, "neighbours_A": {"Ru": [2.58, 2.58, 2.61, 2.61, 2.65, 2.65, 2.71, 2.71, 2.78, 2.78, 2.85, 2.85]}, "next_atom_beyond_those_A": 3.63, "Voronoi_volume_A3": 13.7}, "nearest_atom_to_that_site_now_A": 2.46, "Pb_to_that_A": 2.73, "over_the_lowest_form_eV": {"r²SCAN": 0.76}}, {"form": "F", "Pb": {"height_A": 0.75, "neighbours_A": {"Ru": [2.59, 2.7, 2.71, 2.72, 2.72, 2.73, 2.73, 2.77, 2.81]}, "next_atom_beyond_those_A": 3.14, "Voronoi_volume_A3": 16.2, "from_the_nearest_Ru_site_A": 0.06, "Bader_charge_e": 0.3}, "emptiest_Ru_site_before_it_was_emptied": {"height_A": 1.94, "neighbours_A": {"Ru": [2.58, 2.62, 2.65, 2.65, 2.66, 2.67, 2.68, 2.7, 2.72, 2.72, 2.74, 2.78]}, "next_atom_beyond_those_A": 3.63, "Voronoi_volume_A3": 13.6}, "nearest_atom_to_that_site_now_A": 2.56, "Pb_to_that_A": 2.64, "over_the_lowest_form_eV": {"r²SCAN": 0.8}}], "lowest_form_over_the_lowest_state_of_Pb_here_eV": {"r²SCAN": 0.97, "PBEsol": 1.14, "RPBE": 0.91}, "main_hops": [{"hop": 1, "between_forms": ["C", "F"], "atoms_that_move_A": [["Pb", 2.54]], "Pb_at_the_top": {"height_A": 1.24, "neighbours_A": {"Ru": [2.46, 2.56, 2.56, 2.56]}, "next_atom_beyond_those_A": 2.89, "Voronoi_volume_A3": 18.3, "Bader_charge_e": 0.43}, "top_over_its_two_ends_eV": {"r²SCAN": [1.15, 1.02]}, "top_over_the_lowest_form_eV": {"r²SCAN": 1.82}}, {"hop": 2, "between_forms": ["one that isn't listed", "one that isn't listed"], "atoms_that_move_A": [["Ru", 2.6]], "Ru_at_the_top": {"height_A": 0.82, "neighbours_A": {"Ru": [2.46, 2.49, 2.51, 2.79, 3.0, 3.08], "Pb": [2.6]}, "next_atom_beyond_those_A": 3.17, "Voronoi_volume_A3": 17.4, "Bader_charge_e": -0.02}, "top_over_the_lowest_form_eV": {"r²SCAN": 1.97}}, {"hop": 3, "between_forms": ["one that isn't listed", "one that isn't listed"], "atoms_that_move_A": [["Ru", 2.51]], "Ru_at_the_top": {"height_A": 0.11, "neighbours_A": {"Ru": [2.46, 2.46, 2.58, 2.61, 2.66, 2.73, 2.76, 2.89]}, "next_atom_beyond_those_A": 3.24, "Voronoi_volume_A3": 16.7, "Bader_charge_e": 0.05, "moment_muB": 0.44}, "top_over_the_lowest_form_eV": {"r²SCAN": 2.02}}, {"hop": 4, "between_forms": ["one that isn't listed", "B"], "atoms_that_move_A": [["Ru", 2.32]], "Ru_at_the_top": {"height_A": 0.91, "neighbours_A": {"Ru": [2.44, 2.49, 2.57, 2.64, 2.73, 2.99, 3.07], "Pb": [3.0]}, "next_atom_beyond_those_A": 3.13, "Voronoi_volume_A3": 17.2, "Bader_charge_e": 0.02}, "top_over_the_lowest_form_eV": {"r²SCAN": 2.06}}, {"hop": 5, "between_forms": ["B", "C"], "atoms_that_move_A": [["Ru", 2.52]], "Ru_at_the_top": {"height_A": 0.22, "neighbours_A": {"Ru": [2.42, 2.51, 2.65, 2.85, 2.92, 2.92], "Pb": [2.65]}, "next_atom_beyond_those_A": 3.11, "Voronoi_volume_A3": 17.6, "Bader_charge_e": 0.02}, "top_over_its_two_ends_eV": {"r²SCAN": [1.52, 1.39]}, "top_over_the_lowest_form_eV": {"r²SCAN": 2.07}}, {"hop": 6, "between_forms": ["A", "one that isn't listed"], "atoms_that_move_A": [["Ru", 2.73]], "Ru_at_the_top": {"height_A": 1.38, "neighbours_A": {"Ru": [2.43, 2.44, 2.65, 2.66, 2.67, 2.81, 3.04], "Pb": [2.62]}, "next_atom_beyond_those_A": 3.15, "Voronoi_volume_A3": 16.9, "Bader_charge_e": 0.01}, "top_over_the_lowest_form_eV": {"r²SCAN": 2.11}}, {"hop": 7, "between_forms": ["E", "D"], "atoms_that_move_A": [["Pb", 2.63]], "Pb_at_the_top": {"height_A": 0.62, "neighbours_A": {"Ru": [2.46, 2.54, 2.55, 2.57, 2.74]}, "next_atom_beyond_those_A": 3.08, "Voronoi_volume_A3": 18.5, "Bader_charge_e": 0.41}, "top_over_its_two_ends_eV": {"r²SCAN": [1.38, 1.43]}, "top_over_the_lowest_form_eV": {"r²SCAN": 2.14}}], "lowest_route_along_[1-100]": {"hops_in_a_repeat": 11, "repeat_A": {"[1-100]": 4.68, "[11-2-6]": 0.0}, "highest_hop": 5, "migration_barrier_eV": {"r²SCAN": 2.07, "PBEsol": 2.12, "RPBE": 1.93}}, "lowest_route_along_[11-2-6]": {"hops_in_a_repeat": 17, "repeat_A": {"[1-100]": 2.34, "[11-2-6]": 4.47}, "highest_hop": 7, "migration_barrier_eV": {"r²SCAN": 2.14, "PBEsol": 2.22, "RPBE": 1.97}}}, {"defect": "Pb as an interstitial, or on a site beside an interstitial Ru atom", "not_calculated": "The learned potential put this defect's forms, and any routes that it found, over 1 eV above another's."}], "result": {"in the perfect crystal": {"carried_in_r²SCAN_by": "Pb in place of Ru, with one Ru vacancy", "activation_energy_eV": {"r²SCAN": 4.58, "PBEsol": 4.86, "RPBE": 4.25}}, "along [1-100]": {"carried_in_r²SCAN_by": "Pb in place of Ru, with one Ru vacancy", "activation_energy_eV": {"r²SCAN": 3.04, "PBEsol": 3.26, "RPBE": 2.83}}, "along [11-2-6]": {"carried_in_r²SCAN_by": "Pb in place of Ru, with one Ru vacancy", "activation_energy_eV": {"r²SCAN": 3.11, "PBEsol": 3.36, "RPBE": 2.87}}, "easiest_top_over_the_lowest_state_in_the_perfect_crystal_eV": {"r²SCAN": 2.44, "PBEsol": 2.65, "RPBE": 2.27}, "easiest_direction_less_the_perfect_crystal_eV": {"r²SCAN": -1.54, "PBEsol": -1.6, "RPBE": -1.41}, "with_the_segregation_energy_counted": {"about": "That difference plus the segregation energy is the change in the activation energy of the flux of Pb, while it's dilute and in equilibrium with the perfect crystal. A strongly bound one soon fills its sites, and then gains less.", "easiest_direction_less_the_perfect_crystal_eV": {"r²SCAN": -2.13, "PBEsol": -2.2, "RPBE": -1.98}, "agreement": "The methods agree on the sign. In r²SCAN, PBEsol and RPBE that flux has a lower activation energy along the boundary. They span 0.22 eV, or 10% of the largest."}, "log10_rates": {"about": "The common logarithm of (kT/h) exp(−E/kT), per second, with that activation energy as E. The prefactor is assumed, and entropies and correlation are left out, so it may be off by a few powers of ten.", "at_100_C": {"easiest direction": {"r²SCAN": -28.2, "PBEsol": -31.1, "RPBE": -25.3, "spread": 5.8}, "perfect crystal": {"r²SCAN": -49.0, "PBEsol": -52.7, "RPBE": -44.5, "spread": 8.2}}, "at_400_C": {"easiest direction": {"r²SCAN": -9.6, "PBEsol": -11.3, "RPBE": -8.0, "spread": 3.3}, "perfect crystal": {"r²SCAN": -21.1, "PBEsol": -23.2, "RPBE": -18.7, "spread": 4.5}}}}, "structures": {"of": "Pb in place of Ru, with one Ru vacancy, at the boundary, relaxed in r²SCAN", "cell_A": [[9.3673, 0.0, 0.0], [-4.6836, 8.9433, 0.0], [0.0, 0.0, 25.8807]], "boundary_at_z_A": 12.94, "symbols": "Ru Ru Ru Ru Ru Ru Ru Ru Ru Ru Ru Ru Ru Ru Ru Ru Ru Ru Ru Ru Ru Ru Ru Ru Ru Ru Ru Ru Ru Ru Ru Ru Ru Ru Ru Ru Ru Ru Ru Ru Ru Ru Ru Ru Ru Ru Ru Ru Ru Ru Ru Ru Ru Ru Ru Ru Ru Ru Ru Ru Ru Ru Ru Ru Ru Ru Ru Ru Ru Ru Ru Ru Ru Ru Ru Ru Ru Ru Ru Ru Ru Ru Ru Ru Ru Ru Ru Ru Ru Ru Ru Ru Ru Ru Ru Ru Ru Ru Ru Ru Ru Ru Ru Ru Ru Ru Ru Ru Ru Ru Ru Ru Ru Ru Ru Ru Ru Ru Ru Ru Ru Ru Ru Ru Ru Ru Ru Ru Ru Ru Ru Ru Ru Ru Ru Ru Ru Ru Ru Ru Ru Ru Ru Ru Ru Ru Ru Ru Ru Ru Ru Ru Ru Ru Ru Ru Ru Ru Pb", "lowest_form_A": [[2.34, 2.52, 0.0], [1.03, 0.38, 0.72], [0.16, 2.82, 1.34], [3.35, 0.81, 1.94], [1.33, 0.81, 23.94], [-0.16, 2.82, 24.54], [3.65, 0.38, 25.16], [0.0, 6.99, 0.0], [-1.31, 4.85, 0.72], [-2.18, 7.29, 1.34], [1.01, 5.28, 1.94], [-1.01, 5.28, 23.94], [-2.5, 7.29, 24.54], [1.31, 4.85, 25.16], [7.02, 2.52, 0.0], [5.72, 0.38, 0.72], [4.84, 2.82, 1.34], [8.03, 0.81, 1.94], [6.02, 0.81, 23.94], [4.53, 2.82, 24.54], [8.33, 0.38, 25.16], [4.68, 6.99, 0.0], [3.38, 4.85, 0.72], [2.5, 7.29, 1.34], [5.69, 5.28, 1.94], [3.68, 5.28, 23.94], [2.18, 7.29, 24.54], [5.99, 4.85, 25.16], [2.49, 3.22, 2.61], [0.97, 1.2, 3.25], [0.18, 3.65, 3.88], [3.3, 1.62, 4.54], [2.52, 4.06, 5.18], [0.96, 2.03, 5.83], [2.51, -0.0, 6.48], [3.3, 2.44, 7.1], [0.17, 0.41, 7.75], [0.96, 2.84, 8.4], [2.51, 0.79, 8.99], [-1.39, 3.28, 9.68], [0.05, 1.23, 10.29], [0.98, 3.68, 10.98], [-1.34, 4.13, 12.23], [-0.12, 2.0, 13.04], [1.34, 4.09, 13.65], [2.19, 1.66, 14.38], [-0.99, 3.67, 14.91], [-0.14, 1.23, 15.54], [1.37, 3.29, 16.21], [2.17, 0.83, 16.84], [-0.96, 2.85, 17.48], [-0.17, 0.41, 18.14], [1.38, 2.44, 18.78], [2.17, -0.0, 19.42], [-0.96, 2.04, 20.05], [2.16, 4.07, 20.7], [1.38, 1.62, 21.35], [-0.18, 3.65, 22.0], [3.72, 1.2, 22.64], [2.19, 3.23, 23.28], [0.15, 7.7, 2.61], [-1.37, 5.67, 3.25], [-2.16, 8.12, 3.88], [0.96, 6.09, 4.54], [0.18, 8.53, 5.18], [-1.38, 6.5, 5.82], [0.17, 4.46, 6.47], [0.96, 6.9, 7.1], [-2.17, 4.86, 7.75], [-1.39, 7.3, 8.39], [0.17, 5.28, 9.06], [-3.73, 7.72, 9.69], [-2.2, 5.68, 10.32], [-1.32, 8.0, 10.96], [0.18, 6.07, 11.65], [-2.4, 6.48, 12.91], [-0.98, 8.52, 13.72], [-0.15, 6.1, 14.3], [-3.32, 8.15, 14.9], [-2.48, 5.72, 15.54], [-0.94, 7.74, 16.2], [-0.17, 5.29, 16.84], [-3.29, 7.33, 17.46], [-2.52, 4.88, 18.13], [-0.96, 6.91, 18.78], [-0.17, 4.47, 19.42], [-3.3, 6.51, 20.05], [-0.18, 8.54, 20.7], [-0.96, 6.1, 21.34], [-2.52, 8.13, 22.0], [1.37, 5.67, 22.64], [-0.15, 7.7, 23.28], [7.18, 3.22, 2.6], [5.65, 1.2, 3.25], [4.86, 3.65, 3.88], [7.99, 1.62, 4.53], [7.2, 4.06, 5.18], [5.64, 2.03, 5.83], [7.19, -0.0, 6.46], [7.98, 2.43, 7.1], [4.85, 0.4, 7.75], [5.64, 2.85, 8.39], [7.16, 0.81, 9.05], [3.32, 3.28, 9.69], [4.87, 1.23, 10.3], [5.68, 3.65, 11.01], [7.18, 1.63, 11.6], [3.42, 4.14, 12.2], [4.68, 1.96, 12.95], [5.99, 4.09, 13.67], [6.9, 1.64, 14.25], [3.7, 3.68, 14.9], [4.54, 1.24, 15.56], [6.07, 3.27, 16.18], [6.85, 0.82, 16.83], [3.73, 2.85, 17.49], [4.51, 0.41, 18.14], [6.07, 2.44, 18.78], [6.86, 0.0, 19.41], [3.72, 2.04, 20.05], [6.85, 4.07, 20.69], [6.06, 1.62, 21.34], [4.5, 3.65, 22.0], [8.4, 1.2, 22.63], [6.87, 3.23, 23.28], [4.84, 7.7, 2.61], [3.31, 5.67, 3.25], [2.52, 8.12, 3.88], [5.65, 6.09, 4.54], [4.86, 8.53, 5.19], [3.3, 6.5, 5.83], [4.86, 4.47, 6.47], [5.64, 6.91, 7.13], [2.51, 4.87, 7.74], [3.29, 7.31, 8.4], [4.85, 5.29, 9.06], [0.97, 7.72, 9.71], [2.49, 5.68, 10.32], [3.28, 8.1, 10.95], [4.81, 6.2, 11.69], [0.98, 8.55, 12.2], [2.38, 6.44, 12.91], [3.74, 8.54, 13.57], [4.57, 6.15, 14.3], [1.4, 8.14, 14.86], [2.19, 5.71, 15.54], [3.73, 7.74, 16.19], [4.51, 5.29, 16.83], [1.4, 7.33, 17.48], [2.17, 4.88, 18.14], [3.73, 6.92, 18.77], [4.51, 4.47, 19.41], [1.38, 6.51, 20.05], [4.51, 8.54, 20.69], [3.72, 6.1, 21.34], [2.16, 8.12, 22.0], [6.06, 5.67, 22.63], [4.53, 7.7, 23.28], [2.27, 1.3, 11.76]], "top_of_the_easiest_route_A": [[2.34, 2.52, 0.0], [1.03, 0.38, 0.72], [0.16, 2.82, 1.34], [3.35, 0.81, 1.94], [1.33, 0.81, 23.94], [-0.16, 2.82, 24.54], [3.65, 0.38, 25.16], [0.0, 6.99, 0.0], [-1.31, 4.85, 0.72], [-2.18, 7.29, 1.34], [1.01, 5.28, 1.94], [-1.01, 5.28, 23.94], [-2.5, 7.29, 24.54], [1.31, 4.85, 25.16], [7.02, 2.52, 0.0], [5.72, 0.38, 0.72], [4.84, 2.82, 1.34], [8.03, 0.81, 1.94], [6.02, 0.81, 23.94], [4.53, 2.82, 24.54], [8.33, 0.38, 25.16], [4.68, 6.99, 0.0], [3.38, 4.85, 0.72], [2.5, 7.29, 1.34], [5.69, 5.28, 1.94], [3.68, 5.28, 23.94], [2.18, 7.29, 24.54], [5.99, 4.85, 25.16], [2.49, 3.23, 2.61], [0.96, 1.2, 3.25], [0.18, 3.65, 3.88], [3.3, 1.63, 4.53], [2.51, 4.07, 5.19], [0.94, 2.03, 5.83], [2.5, 0.01, 6.46], [3.28, 2.45, 7.13], [0.16, 0.39, 7.76], [0.93, 2.83, 8.32], [2.49, 0.81, 9.05], [-1.5, 3.26, 9.66], [0.1, 1.14, 10.31], [2.51, 1.55, 11.66], [-1.39, 4.09, 12.24], [0.04, 1.99, 13.04], [2.26, 1.65, 14.31], [-0.96, 3.67, 14.9], [-0.14, 1.25, 15.58], [1.4, 3.27, 16.19], [2.19, 0.81, 16.84], [-0.93, 2.84, 17.5], [-0.15, 0.4, 18.14], [1.4, 2.44, 18.75], [2.18, -0.0, 19.42], [-0.94, 2.03, 20.05], [2.18, 4.06, 20.69], [1.39, 1.62, 21.34], [-0.18, 3.65, 22.0], [3.72, 1.2, 22.63], [2.19, 3.22, 23.27], [0.15, 7.7, 2.6], [-1.38, 5.67, 3.25], [-2.17, 8.13, 3.88], [0.95, 6.1, 4.53], [0.16, 8.54, 5.18], [-1.4, 6.51, 5.83], [0.15, 4.48, 6.45], [0.94, 6.93, 7.09], [-2.19, 4.9, 7.74], [-1.43, 7.34, 8.4], [0.12, 5.37, 8.99], [-3.76, 7.69, 9.72], [-2.2, 5.72, 10.34], [-1.37, 8.15, 10.98], [0.08, 6.23, 11.64], [-3.72, 8.54, 12.21], [-2.32, 6.45, 12.94], [-1.0, 8.57, 13.7], [-0.08, 6.03, 14.23], [-3.33, 8.13, 14.88], [-2.48, 5.73, 15.55], [-0.93, 7.7, 16.17], [-0.15, 5.27, 16.84], [-3.27, 7.32, 17.48], [-2.49, 4.88, 18.14], [-0.94, 6.9, 18.78], [-0.15, 4.47, 19.42], [-3.29, 6.5, 20.05], [-0.16, 8.53, 20.7], [-0.95, 6.09, 21.34], [-2.52, 8.12, 22.0], [1.38, 5.67, 22.63], [-0.15, 7.7, 23.28], [7.17, 3.23, 2.6], [5.64, 1.2, 3.25], [4.86, 3.65, 3.88], [7.98, 1.62, 4.54], [7.19, 4.07, 5.19], [5.63, 2.04, 5.83], [7.18, 0.0, 6.47], [7.97, 2.44, 7.11], [4.84, 0.4, 7.75], [5.63, 2.84, 8.4], [7.18, 0.8, 9.06], [3.33, 3.24, 9.64], [4.82, 1.25, 10.33], [5.64, 3.66, 11.02], [7.23, 1.64, 11.6], [2.36, 4.05, 13.16], [4.54, 2.11, 13.0], [6.03, 4.12, 13.68], [6.86, 1.65, 14.25], [3.82, 3.63, 15.05], [4.58, 1.22, 15.59], [6.14, 3.27, 16.19], [6.88, 0.81, 16.83], [3.76, 2.84, 17.5], [4.53, 0.39, 18.13], [6.08, 2.43, 18.78], [6.87, -0.01, 19.41], [3.74, 2.02, 20.07], [6.86, 4.06, 20.7], [6.08, 1.62, 21.34], [4.51, 3.65, 22.0], [8.4, 1.2, 22.63], [6.88, 3.22, 23.28], [4.83, 7.7, 2.61], [3.3, 5.67, 3.25], [2.52, 8.13, 3.88], [5.63, 6.1, 4.54], [4.85, 8.53, 5.18], [3.28, 6.51, 5.84], [4.84, 4.48, 6.47], [5.62, 6.9, 7.11], [2.49, 4.89, 7.76], [3.28, 7.32, 8.4], [4.83, 5.28, 9.06], [0.94, 7.75, 9.71], [2.52, 5.77, 10.35], [3.32, 8.11, 11.03], [4.75, 6.01, 11.7], [0.99, 8.68, 12.23], [2.33, 6.55, 12.94], [3.68, 8.61, 13.7], [4.53, 6.12, 14.29], [1.36, 8.12, 14.88], [2.22, 5.68, 15.5], [3.73, 7.73, 16.2], [4.55, 5.3, 16.87], [1.41, 7.3, 17.47], [2.19, 4.88, 18.13], [3.74, 6.91, 18.79], [4.53, 4.46, 19.42], [1.4, 6.5, 20.05], [4.52, 8.53, 20.7], [3.73, 6.09, 21.35], [2.16, 8.12, 22.0], [6.06, 5.67, 22.64], [4.53, 7.7, 23.28], [0.94, 3.66, 10.96]]}, "run_times": ["search for forms and paths on the learned potential PET-MAD, 15 runs (95 to 160 atoms): 2 to 4,351 s each on 8 vCPUs (AMD EPYC, Intel Xeon).", "search for forms and paths on the learned potential PET-MAD, 2 runs (159 to 161 atoms): 3,604 to 5,759 s each on 16 vCPUs (AMD EPYC, Intel Xeon).", "force constants on the learned potential PET-MAD, from which DFT's optimiser starts, 20 runs (159 to 160 atoms): 43 to 272 s each on 8 vCPUs (AMD EPYC, Intel Xeon).", "r²SCAN relaxations of forms, paths and saddles in the DFT code, 23 runs (159 to 160 atoms): 16 to 233 s each on one H100.", "r²SCAN single point, with a search for lower electronic states, in the DFT code, 15 runs (159 to 160 atoms): 58 to 86 s each on one H100.", "PBEsol stresses of the perfect crystal, for its lattice, in the DFT code (2 atoms): 13 s on 16 vCPUs (AMD EPYC).", "PBEsol single point, with a search for lower electronic states, in the DFT code, 6 runs (159 to 160 atoms): 29 to 33 s each on one H100.", "RPBE stresses of the perfect crystal, for its lattice, in the DFT code (2 atoms): 13 s on 16 vCPUs (AMD EPYC).", "RPBE single point, with a search for lower electronic states, in the DFT code, 7 runs (159 to 160 atoms): 28 to 40 s each on one H100.", "PBEsol single point, with a search for lower electronic states, in the DFT code (160 atoms): 29 s on one H200.", "r²SCAN relaxations of forms, paths and saddles in the DFT code, 7 runs (95 to 96 atoms): 188 to 616 s each on 8 vCPUs (AMD EPYC 9755).", "r²SCAN single point, with a search for lower electronic states, in the DFT code, 7 runs (95 to 96 atoms): 676 to 1,404 s each on 8 vCPUs (AMD EPYC, AMD EPYC 9755).", "PBEsol single point, with a search for lower electronic states, in the DFT code, 4 runs (95 to 96 atoms): 238 to 520 s each on 8 vCPUs (AMD EPYC, AMD EPYC 9755).", "RPBE single point, with a search for lower electronic states, in the DFT code, 4 runs (95 to 96 atoms): 251 to 583 s each on 8 vCPUs (AMD EPYC, AMD EPYC 9755)."]}